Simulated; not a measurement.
{"material": "amorphous SiO₂/largely crystalline HfO₂ with an oxide layer of 75% Yb and 25% Ba", "family": "dipole layers between amorphous silica and largely crystalline hafnia", "design": {"dopant": "Ba", "codopant": "Yb", "share": 75}, "added_cations_1e14_per_cm2": {"Ba": 1.81, "Yb": 5.44}, "method": "Learned potentials made this structure. NEP89 quenched the two films, and PET-MAD relaxed them, and then, with every mass set to 25 u, melted the middle of the stack at 5000 K, held it at 3200 K for 4.5 ps, cooled it to 1400 K in 9 ps and then to 100 K, and relaxed it. r²SCAN in VASP at 420 eV (PAW, Γ point, dipole correction) then relaxed it for up to 12 steps, towards 0.12 eV/Å. Atoms tagged 0 stayed where the potentials put them, and those tagged 2 moved as one body. A threshold shift is the vacuum step of a blank, which is the same stack with a layer of HfO₂, less this stack's. The learned potential is poor for open 4f shells, so it melted Lu in place of Yb, and only the DFT relaxation tells the two apart. There Yb is trivalent, with its 4f electrons held in the core, so their levels are left out of the gap. Our DFT code has no PAW file of Eu, Gd or Yb with 4f in the core, so VASP calculated these cells. The undoped ones are our DFT code's.", "check_against_measurements": "This method missed its check: for six elements, differences between mean shifts were 0.32 V off, where 0.25 was allowed and predicting no change gives 0.44. That supports a large change's direction, and not its size. The other quantities are unchecked. No measured shift was compared for Ba. No measured shift was compared for Yb.", "limits": "There is no silicon channel, gate metal or fixed charge, and the layer was put at the interface by hand. The potentials have no explicit long-range electrostatics. PET-MAD's energies favour large dipoles more than r²SCAN's do, so it probably exaggerates differences between layers. The slab's free faces can set its gap. The melt's height is fixed by an assumed volume for each oxide, which the added thickness mostly repeats.", "note": "This is one small glass. Its step scatters from glass to glass by 0.6 to 1.2 V, depending on the layer, so only the mean of many is a prediction. A state's shares are of its weight inside VASP's PAW spheres, and another division would give other shares.", "zero_of_the_shifts": "The blank only adds HfO₂ to HfO₂, which should shift nothing, yet its vacuum step lies 0.26 ± 0.05 V from that of the stack with no layer, for an unknown cause. So the zero of these shifts is unsure by about that much, and those from the blank were mostly more negative than the measured ones.", "threshold_shift_of_all_cells_V": {"mean": -0.688, "standard_error": 0.084, "cells": 128, "mean_from_the_stack_with_no_layer": -0.423}, "r2SCAN": {"vacuum_step_hafnia_less_silica_eV": -1.464, "slab_gap_eV": 3.658, "highest_filled_state_shares": {"O": 0.98, "Si": 0.01, "Hf": 0.0, "Yb": 0.0, "Ba": 0.01}, "lowest_empty_state_shares": {"O": 0.14, "Si": 0.0, "Hf": 0.86, "Yb": 0.0, "Ba": 0.0}, "threshold_shift_V": 0.58, "largest_force_left_eV_per_angstrom": 0.138, "dopants": {"Ba": {"effective_coordination_number": 4.62, "oxygen_bond_angstrom": 2.664, "share_of_its_oxygens_on_Si": 0.55, "share_of_its_oxygens_on_Hf": 0.27}, "Yb": {"effective_coordination_number": 5.14, "oxygen_bond_angstrom": 2.196, "share_of_its_oxygens_on_Si": 0.22, "share_of_its_oxygens_on_Hf": 0.7}}, "Si_O_Si_bridges": 45, "oxygens_on_one_Si": 6, "O_O_bonds": 0}, "structure_from_the_learned_potentials": {"cell_angstrom": [10.5, 10.5, 29.0], "elements": "O Si O O O O Si O O O Si O O Si O O Si Si Si O O Si O O O Si Si O Si O O O Si O O Si Si O O Si O Si O Si O O O O Si Si O O Si O O Si O O Si O O O O O O O Si O O O Si O O O Hf O O O O O Hf O O Hf O O Hf O O O Hf O O O Hf O O O Hf O Hf O O O O O O O O O O O Hf O O Hf Hf Hf O O Hf O O Hf Hf Hf Hf Hf Hf Hf O O O Hf Hf Hf O O O O O O Hf O O Yb Yb O Yb O O O O Ba O O O O Ba Yb Yb O Yb", "tags": "0100100010110011011101001011001101001001100010000001001000010111011011111122122211121122122121122121112221121222221121222221212221111111211112121111111111111111111", "positions_angstrom": [[7.891, 5.193, 6.222], [9.336, 2.056, 10.29], [6.822, 0.282, 7.952], [1.609, 0.13, 7.902], [1.777, 2.111, 10.084], [0.536, 1.276, 5.781], [8.693, 3.921, 6.886], [8.406, 7.182, 7.923], [1.649, 1.227, 12.918], [0.491, 7.145, 7.816], [8.645, 4.824, 9.92], [7.834, 1.794, 9.762], [2.058, 3.404, 5.272], [9.74, 7.282, 8.862], [9.605, 6.119, 10.016], [2.461, 7.63, 9.657], [4.563, 2.6, 8.161], [0.605, 0.278, 12.094], [1.26, 8.28, 10.628], [7.171, 5.281, 10.299], [5.439, 8.671, 7.655], [8.661, 9.512, 13.429], [3.94, 5.146, 5.133], [1.858, 6.798, 5.543], [1.112, 7.374, 11.901], [4.308, 0.776, 5.832], [5.845, 5.921, 11.048], [1.016, 3.732, 13.851], [6.03, 9.64, 8.806], [7.02, 7.79, 5.749], [3.41, 2.713, 14.235], [2.731, 3.548, 11.879], [7.302, 1.797, 8.218], [10.328, 8.486, 9.768], [4.41, 7.724, 5.388], [0.564, 7.515, 6.219], [6.664, 8.906, 11.032], [9.622, 7.086, 5.591], [4.414, 2.258, 5.083], [2.743, 3.439, 10.28], [9.91, 1.226, 11.518], [1.221, 1.483, 8.705], [6.127, 2.892, 8.258], [3.434, 6.524, 5.869], [3.911, 5.532, 14.639], [3.928, 3.719, 7.206], [5.436, 10.142, 5.475], [4.317, 1.161, 7.424], [8.194, 6.815, 6.343], [3.628, 3.622, 5.617], [8.135, 2.38, 6.934], [1.475, 9.888, 11.043], [0.884, 2.815, 6.201], [3.536, 6.479, 7.479], [10.126, 1.518, 8.97], [1.424, 10.497, 6.28], [8.848, 4.271, 8.447], [2.868, 0.084, 5.544], [5.616, 8.594, 6.038], [9.319, 3.63, 10.823], [0.703, 9.109, 5.962], [6.212, 7.453, 11.581], [2.475, 4.884, 9.556], [5.375, 9.832, 10.327], [10.112, 3.799, 6.113], [4.101, 2.792, 9.679], [3.263, 6.302, 9.124], [1.507, 2.741, 7.718], [4.584, 4.116, 18.331], [7.329, 8.835, 9.554], [2.139, 2.771, 13.212], [4.701, 6.141, 9.892], [6.492, 10.44, 16.686], [6.514, 0.919, 20.203], [9.983, 0.62, 22.387], [8.236, 10.004, 22.1], [9.84, 8.642, 19.946], [6.484, 9.682, 23.912], [8.234, 7.28, 21.908], [8.231, 2.031, 21.901], [1.182, 2.123, 19.817], [5.873, 8.117, 15.357], [2.87, 9.611, 16.37], [4.732, 8.535, 23.49], [10.04, 3.36, 19.656], [1.581, 8.955, 18.718], [1.232, 8.536, 23.493], [1.232, 4.758, 22.103], [2.93, 0.894, 20.22], [4.732, 10.005, 22.098], [8.232, 3.282, 23.487], [1.107, 0.956, 18.168], [8.233, 4.756, 22.101], [9.909, 6.105, 20.272], [6.305, 10.113, 18.687], [2.984, 1.989, 23.857], [2.987, 7.241, 23.865], [3.11, 6.361, 16.947], [6.483, 5.869, 22.392], [10.09, 9.106, 16.732], [9.969, 10.037, 18.472], [6.508, 8.62, 20.188], [4.73, 4.757, 22.102], [6.479, 7.241, 23.86], [6.482, 1.99, 23.855], [2.743, 3.468, 19.895], [0.954, 6.382, 18.24], [4.729, 7.282, 21.905], [2.993, 6.428, 20.092], [4.73, 2.031, 21.901], [9.979, 1.988, 23.86], [1.232, 10.006, 22.1], [2.982, 0.62, 22.386], [1.229, 7.284, 21.911], [8.236, 0.003, 14.673], [8.274, 2.273, 19.671], [8.234, 8.534, 23.491], [4.947, 6.553, 16.016], [2.981, 9.682, 23.913], [1.229, 2.033, 21.903], [4.731, 3.282, 23.487], [9.984, 9.681, 23.916], [9.98, 7.239, 23.869], [0.98, 7.445, 19.893], [9.982, 5.872, 22.395], [4.64, 2.484, 19.734], [1.231, 3.284, 23.489], [6.484, 0.619, 22.385], [2.981, 5.872, 22.394], [6.594, 4.823, 18.151], [5.51, 6.675, 18.024], [6.541, 3.378, 19.717], [8.146, 3.45, 17.68], [8.16, 7.411, 19.746], [4.949, 7.409, 19.802], [2.779, 5.029, 18.472], [6.482, 4.43, 23.915], [7.964, 8.877, 18.243], [6.165, 4.965, 16.096], [9.991, 0.868, 20.282], [8.595, 8.039, 14.076], [9.982, 4.429, 23.917], [2.958, 10.395, 18.166], [2.98, 4.43, 23.917], [4.634, 1.19, 18.221], [7.653, 1.589, 16.071], [1.388, 7.933, 16.556], [6.248, 2.25, 14.792], [2.045, 4.806, 15.375], [0.753, 6.383, 15.293], [1.461, 3.997, 17.389], [8.231, 6.122, 18.152], [6.505, 6.037, 20.241], [10.035, 6.044, 13.038], [10.213, 9.803, 13.033], [4.456, 9.124, 18.819], [8.42, 0.906, 18.198], [5.571, 4.947, 12.27], [4.698, 0.124, 14.695], [9.941, 4.819, 18.143], [5.214, 3.948, 14.076], [7.54, 9.65, 12.191], [7.842, 8.724, 16.008]]}, "structure_after_r2SCAN": {"cell_angstrom": [10.5, 10.5, 29.0], "elements": "O Si O O O O Si O O O Si O O Si O O Si Si Si O O Si O O O Si Si O Si O O O Si O O Si Si O O Si O Si O Si O O O O Si Si O O Si O O Si O O Si O O O O O O O Si O O O Si O O O Hf O O O O O Hf O O Hf O O Hf O O O Hf O O O Hf O O O Hf O Hf O O O O O O O O O O O Hf O O Hf Hf Hf O O Hf O O Hf Hf Hf Hf Hf Hf Hf O O O Hf Hf Hf O O O O O O Hf O O Yb Yb O Yb O O O O Ba O O O O Ba Yb Yb O Yb", "tags": "0100100010110011011101001011001101001001100010000001001000010111011011111122122211121122122121122121112221121222221121222221212221111111211112121111111111111111111", "positions_angstrom": [[7.891, 5.193, 6.222], [9.32, 2.04, 10.292], [6.822, 0.282, 7.952], [1.609, 0.13, 7.902], [1.776, 2.104, 10.092], [0.536, 1.276, 5.781], [8.693, 3.921, 6.886], [8.406, 7.182, 7.923], [1.551, 1.203, 12.95], [0.491, 7.145, 7.816], [8.641, 4.812, 9.919], [7.821, 1.787, 9.761], [2.058, 3.404, 5.272], [9.74, 7.282, 8.862], [9.608, 6.105, 9.998], [2.43, 7.588, 9.714], [4.563, 2.6, 8.161], [0.513, 0.226, 12.143], [1.221, 8.224, 10.689], [7.185, 5.277, 10.364], [5.439, 8.671, 7.655], [8.487, 9.591, 13.432], [3.94, 5.146, 5.133], [1.858, 6.798, 5.543], [1.03, 7.322, 11.96], [4.308, 0.776, 5.832], [5.83, 5.946, 11.035], [0.694, 3.769, 13.563], [6.03, 9.64, 8.806], [7.02, 7.79, 5.749], [2.965, 2.85, 14.429], [2.808, 3.434, 11.939], [7.302, 1.797, 8.218], [10.315, 8.473, 9.795], [4.41, 7.724, 5.388], [0.564, 7.515, 6.219], [6.619, 8.936, 11.018], [9.622, 7.086, 5.591], [4.414, 2.258, 5.083], [2.765, 3.41, 10.318], [9.869, 1.188, 11.513], [1.221, 1.483, 8.705], [6.127, 2.892, 8.258], [3.434, 6.524, 5.869], [3.464, 5.624, 14.442], [3.928, 3.719, 7.206], [5.436, 10.142, 5.475], [4.317, 1.161, 7.424], [8.194, 6.815, 6.343], [3.628, 3.622, 5.617], [8.135, 2.38, 6.934], [1.432, 9.822, 11.154], [0.884, 2.815, 6.201], [3.536, 6.479, 7.479], [10.126, 1.518, 8.974], [1.424, 10.497, 6.28], [8.848, 4.271, 8.447], [2.868, 0.084, 5.544], [5.616, 8.594, 6.038], [9.312, 3.612, 10.811], [0.703, 9.109, 5.962], [6.228, 7.467, 11.562], [2.512, 4.868, 9.612], [5.324, 9.816, 10.294], [10.112, 3.799, 6.113], [4.106, 2.767, 9.683], [3.263, 6.297, 9.131], [1.507, 2.741, 7.718], [4.059, 4.134, 18.172], [7.325, 8.851, 9.556], [1.91, 2.791, 13.186], [4.73, 6.173, 9.847], [6.033, 10.508, 16.528], [5.988, 0.938, 20.014], [9.437, 0.65, 22.194], [7.69, 10.034, 21.907], [9.307, 8.653, 19.774], [5.938, 9.712, 23.718], [7.688, 7.31, 21.714], [7.685, 2.061, 21.707], [0.654, 2.16, 19.637], [5.41, 8.171, 15.241], [2.346, 9.606, 16.246], [4.186, 8.565, 23.296], [9.51, 3.375, 19.473], [1.069, 8.982, 18.6], [0.686, 8.566, 23.299], [0.686, 4.788, 21.909], [2.39, 0.919, 20.045], [4.186, 10.035, 21.904], [7.686, 3.312, 23.293], [0.59, 0.972, 18.013], [7.687, 4.786, 21.907], [9.372, 6.125, 20.086], [5.756, 10.134, 18.515], [2.438, 2.019, 23.663], [2.441, 7.271, 23.672], [2.61, 6.333, 16.772], [5.937, 5.899, 22.198], [9.6, 9.072, 16.644], [9.466, 10.064, 18.334], [5.962, 8.642, 20.0], [4.184, 4.787, 21.908], [5.933, 7.271, 23.666], [5.936, 2.02, 23.661], [2.215, 3.486, 19.723], [0.449, 6.406, 18.078], [4.183, 7.312, 21.712], [2.458, 6.445, 19.925], [4.184, 2.061, 21.707], [9.433, 2.018, 23.666], [0.686, 10.036, 21.906], [2.436, 0.65, 22.192], [0.683, 7.314, 21.717], [7.978, 0.091, 14.626], [7.752, 2.295, 19.495], [7.688, 8.564, 23.298], [4.451, 6.609, 15.85], [2.435, 9.712, 23.719], [0.683, 2.063, 21.709], [4.185, 3.312, 23.293], [9.438, 9.711, 23.722], [9.434, 7.269, 23.675], [0.44, 7.465, 19.722], [9.436, 5.902, 22.201], [4.113, 2.508, 19.548], [0.685, 3.314, 23.295], [5.938, 0.649, 22.191], [2.435, 5.902, 22.2], [6.061, 4.856, 17.992], [4.964, 6.69, 17.866], [6.018, 3.389, 19.519], [7.626, 3.494, 17.51], [7.619, 7.451, 19.571], [4.411, 7.439, 19.626], [2.26, 5.047, 18.321], [5.936, 4.46, 23.721], [7.432, 8.923, 18.097], [5.665, 5.017, 15.939], [9.471, 0.891, 20.113], [8.298, 8.116, 14.042], [9.436, 4.459, 23.723], [2.421, 10.407, 18.026], [2.434, 4.46, 23.723], [4.098, 1.196, 18.055], [7.227, 1.659, 15.931], [0.881, 7.9, 16.414], [5.792, 2.267, 14.667], [1.637, 4.8, 15.228], [0.234, 6.309, 15.212], [0.944, 4.016, 17.252], [7.69, 6.156, 17.996], [5.963, 6.069, 20.065], [9.69, 6.121, 12.918], [10.075, 9.815, 13.108], [3.92, 9.142, 18.654], [7.954, 0.95, 18.032], [5.465, 5.013, 12.262], [4.169, 0.176, 14.63], [9.418, 4.868, 17.984], [4.823, 4.017, 14.0], [7.471, 9.749, 12.126], [7.368, 8.785, 15.895]]}, "run_times": ["melt and quench of 2 cells with the learned potential PET-MAD, 64 runs (163 atoms): 3,443 to 9,035 s each on 4 vCPUs (AMD EPYC, Intel Xeon).", "r²SCAN relaxation in VASP, 128 runs (163 atoms): 1,469 to 5,126 s each on 16 vCPUs (AMD EPYC, Intel Xeon).", "HSE06 single point in VASP, 4 runs (163 atoms): 1,320 to 2,649 s each on 16 vCPUs (AMD EPYC, Intel Xeon)."]}